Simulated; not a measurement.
{"material": "monolayer h-BN on Nb₂CS₂", "family": "monolayer boron nitride on conductors", "design": {"channel": "h-BN", "contact": "Nb2CS2", "face": null}, "system": "monolayer h-BN on Nb₂CS₂", "channel": "h-BN", "contact": "Nb₂CS₂", "contact_structure": "sulfur-ended MXene", "contact_face": "(0001)", "method": "One unstrained sheet on a slab of the contact, relaxed in r²SCAN+rVV10 by our DFT code, with 0.1 eV of Gaussian smearing, from a structure that the learned potential PET-MAD had chosen and relaxed. The free sheet's HSE06 band edges, with spin–orbit shifts from r²SCAN in VASP, are placed by the electrostatic potential at the sheet's innermost atoms. The values are the cells' weighted mean.", "check_against_measurements": {"summary": "Against published spectra on nine clean conductors (graphite, and faces of Cu, Ni, Pt, Ir, Rh and Ru, such as those of Fernandez et al.), the hole barriers were all too low, by 0.49 eV on average. The change from one contact to another was 0.40 eV off (root mean square), against 0.93 for predicting no change, or 0.39 against 0.52 without Ni. Rh counts at the upper of its two bands, and Ru at an upper band that was read by eye from a figure of Brugger et al. (2008). With the value that they state, the change is 1.14 eV off, against 1.44. A tenth measured contact gave no result. The other properties, the metallic compounds and the layered conductors but graphite weren't compared. These figures are from single relaxations, with no second start close to the contact.", "properties": {"hole barrier": {"bar": "missed, with an error in a change of 1.14 eV if Ru counts at its source's own value, against a bar of 0.40 and 1.44 for predicting no change, though the least resolved change rests on the 0.40 eV that its upper band gives", "least_change_taken_as_resolved": "0.4 eV"}}}, "known_limit": "A grown sheet's large moiré, with its tightly and loosely bound regions, isn't represented. Free h-BN's calculated conduction edge lies at Γ and near the vacuum level, so it is probably a diffuse state outside the sheet, which a contact would move. It was shifted rigidly all the same. The barrier to the sheet's own band at K is about 0.5 eV higher.", "limits": "This is an ideal, clean and static contact to an undoped sheet, unlike a metal that is evaporated straight onto one. The free sheet's edges are moved rigidly, which leaves out the contact's screening of the gap and the mixing of their states. Barriers read from transistors can be far lower. Only pure Fe, Co and Ni have spin, and no charge density wave is looked for, though a contact's free top layer can relax into one. The sheet can shift one thin slab's work function by up to about 0.3 eV.", "definitions": "The electron barrier is the sheet's conduction edge less the Fermi level, and the hole barrier the Fermi level less its valence edge. The spacing is between the two facing planes of atoms. The work of separation parts the two without letting either relax.", "free_sheet": {"structure": "honeycomb", "lattice_A": [2.499, 2.499], "ionisation_energy_eV": 6.576, "electron_affinity_eV": 0.955}, "values": {"electron_barrier_eV": 4.577, "hole_barrier_eV": 1.044, "work_function_of_slab_underside_eV": 5.766, "vacuum_level_change_on_adding_sheet_eV": -0.184, "rigid_work_of_separation_J_per_m2": 0.295, "spacing_between_outer_planes_A": 3.349}, "cells": [{"contact_thickness": "2 layers", "contact_strains": [-0.002, -0.002], "area_A2": 64.92, "weight": 1, "values": {"electron_barrier_eV": 4.577, "hole_barrier_eV": 1.044, "work_function_of_slab_underside_eV": 5.766, "vacuum_level_change_on_adding_sheet_eV": -0.184, "rigid_work_of_separation_J_per_m2": 0.295, "spacing_between_outer_planes_A": 3.349}, "largest_force_eV_per_A": 0.014, "structure_from_learned_potential": {"cell_A": [[0.0, 8.658, 0.0], [-7.498, -4.329, 0.0], [0.0, 0.0, 31.891]], "symbols": ["B", "N", "B", "N", "B", "N", "B", "N", "B", "N", "B", "N", "B", "N", "B", "N", "B", "N", "B", "N", "B", "N", "B", "N", "S", "S", "S", "S", "S", "S", "S", "Nb", "Nb", "Nb", "Nb", "Nb", "Nb", "Nb", "C", "C", "C", "C", "C", "C", "C", "Nb", "Nb", "Nb", "Nb", "Nb", "Nb", "Nb", "S", "S", "S", "S", "S", "S", "S", "S", "S", "S", "S", "S", "S", "S", "Nb", "Nb", "Nb", "Nb", "Nb", "Nb", "Nb", "C", "C", "C", "C", "C", "C", "C", "Nb", "Nb", "Nb", "Nb", "Nb", "Nb", "Nb", "S", "S", "S", "S", "S", "S", "S"], "positions_A": [[-12.93, 1.041, 24.858], [-12.931, 2.484, 24.891], [-10.432, 1.042, 24.827], [-10.432, 2.485, 24.84], [-11.682, 3.205, 24.852], [-11.682, 4.648, 24.849], [-12.932, 5.368, 24.829], [-12.931, 6.812, 24.825], [-9.181, 3.206, 24.809], [-9.181, 4.648, 24.825], [-10.431, 5.369, 24.821], [-10.432, 6.812, 24.826], [-11.681, 7.534, 24.823], [-11.68, 8.978, 24.854], [-6.681, 3.205, 24.813], [-6.68, 4.648, 24.851], [-7.93, 5.369, 24.833], [-7.932, 6.811, 24.855], [-9.181, 7.534, 24.822], [-9.182, 8.977, 24.821], [-6.682, 7.533, 24.856], [-6.684, 8.976, 24.844], [-7.932, 9.698, 24.809], [-7.932, 11.142, 24.804], [-0.006, 0.002, 21.56], [-1.074, 3.096, 21.56], [-3.216, 0.622, 21.558], [-5.358, -1.852, 21.565], [-2.143, 6.186, 21.559], [-4.287, 3.713, 21.559], [-6.43, 1.243, 21.559], [-5.716, 4.948, 19.943], [-6.786, -0.617, 19.943], [-1.43, 1.237, 19.941], [-3.572, -1.237, 19.942], [-0.359, 6.803, 19.941], [-2.502, 4.33, 19.941], [-4.644, 1.856, 19.941], [-7.143, -2.47, 18.756], [-0.716, 4.951, 18.755], [-2.859, 2.477, 18.756], [-5.001, 0.002, 18.756], [-1.787, -0.615, 18.755], [-3.931, 5.569, 18.756], [-6.072, 3.096, 18.756], [-0.002, 0.002, 17.572], [-1.073, 3.095, 17.572], [-3.215, 0.621, 17.573], [-5.358, -1.853, 17.573], [-2.144, 6.187, 17.572], [-4.287, 3.713, 17.573], [-6.429, 1.239, 17.572], [-5.713, 4.948, 15.95], [-6.784, -0.618, 15.95], [-1.428, 1.237, 15.95], [-3.571, -1.237, 15.95], [-0.357, 6.803, 15.95], [-2.499, 4.329, 15.95], [-4.642, 1.855, 15.95], [0.0, 0.0, 12.626], [-1.071, 3.092, 12.626], [-3.214, 0.618, 12.626], [-5.356, -1.855, 12.626], [-2.142, 6.184, 12.626], [-4.285, 3.711, 12.626], [-6.427, 1.237, 12.626], [-5.713, 4.948, 11.002], [-6.784, -0.618, 11.002], [-1.428, 1.237, 11.002], [-3.571, -1.237, 11.002], [-0.357, 6.803, 11.002], [-2.499, 4.329, 11.002], [-4.642, 1.855, 11.002], [-7.141, -2.474, 9.812], [-0.714, 4.948, 9.812], [-2.856, 2.474, 9.812], [-4.999, 0.0, 9.812], [-1.785, -0.618, 9.812], [-3.928, 5.566, 9.812], [-6.07, 3.092, 9.812], [0.0, 0.0, 8.625], [-1.071, 3.092, 8.625], [-3.214, 0.618, 8.625], [-5.356, -1.855, 8.625], [-2.142, 6.184, 8.625], [-4.285, 3.711, 8.625], [-6.427, 1.237, 8.625], [-5.713, 4.948, 7.0], [-6.784, -0.618, 7.0], [-1.428, 1.237, 7.0], [-3.571, -1.237, 7.0], [-0.357, 6.803, 7.0], [-2.499, 4.329, 7.0], [-4.642, 1.855, 7.0]]}, "structure_after_dft": {"cell_A": [[0.0, 8.658, 0.0], [-7.498, -4.329, 0.0], [0.0, 0.0, 31.891]], "symbols": ["B", "N", "B", "N", "B", "N", "B", "N", "B", "N", "B", "N", "B", "N", "B", "N", "B", "N", "B", "N", "B", "N", "B", "N", "S", "S", "S", "S", "S", "S", "S", "Nb", "Nb", "Nb", "Nb", "Nb", "Nb", "Nb", "C", "C", "C", "C", "C", "C", "C", "Nb", "Nb", "Nb", "Nb", "Nb", "Nb", "Nb", "S", "S", "S", "S", "S", "S", "S", "S", "S", "S", "S", "S", "S", "S", "Nb", "Nb", "Nb", "Nb", "Nb", "Nb", "Nb", "C", "C", "C", "C", "C", "C", "C", "Nb", "Nb", "Nb", "Nb", "Nb", "Nb", "Nb", "S", "S", "S", "S", "S", "S", "S"], "positions_A": [[-12.928, 1.04, 24.814], [-12.929, 2.483, 24.84], [-10.429, 1.04, 24.784], [-10.43, 2.483, 24.791], [-11.68, 3.204, 24.809], [-11.68, 4.647, 24.795], [-12.929, 5.368, 24.784], [-12.928, 6.812, 24.772], [-9.18, 3.204, 24.767], [-9.179, 4.647, 24.771], [-10.429, 5.368, 24.773], [-10.429, 6.812, 24.768], [-11.679, 7.534, 24.775], [-11.678, 8.977, 24.8], [-6.68, 3.204, 24.771], [-6.679, 4.647, 24.8], [-7.929, 5.368, 24.789], [-7.929, 6.811, 24.803], [-9.179, 7.533, 24.776], [-9.18, 8.976, 24.77], [-6.68, 7.533, 24.814], [-6.68, 8.975, 24.795], [-7.93, 9.697, 24.769], [-7.93, 11.141, 24.757], [-0.002, -0.001, 21.438], [-1.072, 3.093, 21.437], [-3.212, 0.618, 21.437], [-5.356, -1.856, 21.438], [-2.141, 6.184, 21.438], [-4.285, 3.709, 21.437], [-6.427, 1.238, 21.438], [-5.714, 4.947, 19.816], [-6.784, -0.618, 19.816], [-1.428, 1.238, 19.815], [-3.57, -1.237, 19.816], [-0.357, 6.803, 19.814], [-2.5, 4.329, 19.815], [-4.642, 1.854, 19.815], [-7.141, -2.474, 18.625], [-0.714, 4.947, 18.625], [-2.857, 2.474, 18.625], [-4.999, -0.0, 18.625], [-1.786, -0.618, 18.625], [-3.928, 5.566, 18.625], [-6.07, 3.092, 18.625], [-0.0, 0.0, 17.431], [-1.071, 3.092, 17.431], [-3.214, 0.618, 17.431], [-5.356, -1.856, 17.432], [-2.142, 6.184, 17.431], [-4.285, 3.711, 17.431], [-6.427, 1.237, 17.431], [-5.713, 4.948, 15.808], [-6.784, -0.618, 15.808], [-1.428, 1.237, 15.808], [-3.571, -1.237, 15.808], [-0.357, 6.803, 15.808], [-2.499, 4.329, 15.808], [-4.642, 1.855, 15.808], [0.0, 0.0, 12.799], [-1.071, 3.092, 12.799], [-3.214, 0.618, 12.799], [-5.356, -1.855, 12.799], [-2.142, 6.184, 12.799], [-4.285, 3.711, 12.799], [-6.427, 1.237, 12.799], [-5.713, 4.948, 11.176], [-6.784, -0.618, 11.176], [-1.428, 1.237, 11.176], [-3.571, -1.237, 11.176], [-0.357, 6.803, 11.176], [-2.499, 4.329, 11.176], [-4.642, 1.855, 11.176], [-7.141, -2.474, 9.982], [-0.714, 4.948, 9.982], [-2.856, 2.474, 9.982], [-4.999, 0.0, 9.982], [-1.785, -0.618, 9.982], [-3.928, 5.566, 9.982], [-6.07, 3.092, 9.982], [0.0, 0.0, 8.792], [-1.071, 3.092, 8.792], [-3.214, 0.618, 8.792], [-5.356, -1.855, 8.792], [-2.142, 6.184, 8.792], [-4.285, 3.711, 8.792], [-6.427, 1.237, 8.792], [-5.713, 4.948, 7.169], [-6.784, -0.618, 7.169], [-1.428, 1.237, 7.169], [-3.571, -1.237, 7.169], [-0.357, 6.803, 7.169], [-2.499, 4.329, 7.169], [-4.642, 1.855, 7.169]]}}], "run_times": ["starting structure from the learned potential PET-MAD (94 atoms): 38 s on 16 vCPUs (AMD EPYC).", "r²SCAN+rVV10 relaxation in our DFT code (94 atoms): 476 s on 16 vCPUs (AMD EPYC).", "r²SCAN+rVV10 single point in our DFT code (94 atoms): 166 s on 60 vCPUs (AMD EPYC).", "r²SCAN+rVV10 single points on the whole and its two parts in our DFT code (94 atoms): 94 s on 16 vCPUs (AMD EPYC)."]}